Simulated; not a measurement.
{"material": "amorphous La₀.₅Sc₀.₅O₀.₉₁N₀.₃₉ on GaN", "family": "amorphous insulators on GaN and silicon carbide", "design": {"channel": "GaN", "host": "La", "guest": "Sc", "share": 0.5, "nitrogen": 0.3}, "what": "one cell of amorphous La₀.₅Sc₀.₅O₀.₉₁N₀.₃₉", "formula": "La21Sc21N16O39", "method": "Quenched from the melt with the learned potential PET-MAD, which also gave the vibrations, and relaxed with its cell in r²SCAN (our DFT code). The gap with vibrations is from one snapshot, so its difference from the gap at rest is noisy. A gap is at Γ. It passes over one filled level for every 20 anions, and up to as many empty ones that are spread over fewer than ten atoms. The optical permittivity is from r²SCAN in VASP.", "check_against_measurements": {"summary": "Barriers for holes were compared with 18 photoemission values from three groups, mostly of simple oxides on GaN. A change of insulator within one group's values was 0.63 eV off, against 1.03 eV for predicting no change, but among the metal oxides alone it was hardly better than predicting no change. Barriers for electrons failed the same check (1.6 eV off, no better than no change), and oxynitrides, the interface's own dipole and the other properties are unchecked.", "properties": {"barrier for holes": {"bar": "missed, with an error in a change of 0.63 eV, where 0.5 was allowed and predicting no change gives 1.03", "least_change_taken_as_resolved": "0.65 eV"}}, "failed": {"barrier for electrons": "an error in a change of 1.63 eV, against a bar of 0.50 and 1.60 for predicting no change"}}, "known_limit": "Against 12 measured cases on GaN and SiC, ten of this method's conduction edges were within about 0.8 eV, as often high as low. MgO's was about 3 eV too low, and that of an oxide of Al and Ti 1.5 eV too high. So a change in the barrier for electrons between insulators was no better than predicting none.", "caveats": ["By our own rule, a cell is partly crystallised if its cations' strongest Bragg peak is over half a perfect crystal's. Glassy ones have 0.15 to 0.4 of it, and some lie between.", "The hybrid's gaps of these glasses can miss those of real films by about 2 eV either way. Silica's is 9.9 eV against a measured 8.9 (Afanas'ev and Stesmans, 2000), and MgO's barriers on GaN are 2.3 eV for holes and 0.1 for electrons, against a measured 1.2 and 2.8 (Supardan and colleagues, 2019)."], "quench_ps": 14.1, "partly_crystallised": false, "density_g_cm3": 4.923, "optical_permittivity_zz": 4.862, "gap_ev": {"r2scan": 2.493, "hse06": 3.234, "dielectric_dependent_pbe0": 3.648, "dielectric_dependent_pbe0_with_vibrations": 3.561}, "cations": {"La": {"anions_around": 6.095, "median_bond_angstrom": 2.48}, "Sc": {"anions_around": 4.81, "median_bond_angstrom": 2.092}}, "largest_force_left_ev_angstrom": 0.131, "structure_from_learned_potential": {"lattice_angstrom": [[11.69, 0.0, 0.0], [0.0, 11.69, 0.0], [0.0, 0.0, 11.69]], "sites_fractional": [["O", 0.4022, 0.6791, 0.9676], ["La", 0.3199, 0.1004, 0.2894], ["La", 0.0446, 0.2624, 0.3468], ["La", 0.2757, 0.5103, 0.3184], ["O", 0.6557, 0.132, 0.0738], ["O", 0.0086, 0.5809, 0.578], ["O", 0.7494, 0.1108, 0.4774], ["La", 0.0772, 0.9835, 0.1196], ["O", 0.3831, 0.1659, 0.1049], ["Sc", 0.5121, 0.3334, 0.3836], ["N", 0.1024, 0.6754, 0.3725], ["Sc", 0.7488, 0.4852, 0.163], ["La", 0.6681, 0.975, 0.9279], ["O", 0.8469, 0.582, 0.9165], ["O", 0.2704, 0.6069, 0.7018], ["N", 0.7362, 0.6862, 0.6982], ["O", 0.42, 0.9374, 0.2964], ["Sc", 0.5783, 0.5796, 0.3152], ["N", 0.8932, 0.3518, 0.5017], ["O", 0.9238, 0.0623, 0.0111], ["O", 0.8796, 0.1536, 0.2985], ["La", 0.2152, 0.9785, 0.6429], ["O", 0.2237, 0.4771, 0.5185], ["Sc", 0.3866, 0.4948, 0.6034], ["Sc", 0.0204, 0.1631, 0.9139], ["Sc", 0.0867, 0.6792, 0.1854], ["La", 0.4169, 0.7926, 0.1454], ["N", 0.5074, 0.7317, 0.3444], ["N", 0.7257, 0.6099, 0.4068], ["Sc", 0.2922, 0.2514, 0.5205], ["O", 0.6071, 0.4012, 0.2567], ["O", 0.0385, 0.8973, 0.5539], ["Sc", 0.9719, 0.691, 0.9621], ["N", 0.2691, 0.4373, 0.9107], ["Sc", 0.3372, 0.0356, 0.9764], ["La", 0.9244, 0.7448, 0.655], ["Sc", 0.7935, 0.75, 0.1556], ["O", 0.723, 0.3815, 0.0312], ["N", 0.4064, 0.3228, 0.6354], ["La", 0.6668, 0.6546, 0.887], ["O", 0.1452, 0.1621, 0.2106], ["O", 0.5106, 0.9441, 0.0416], ["Sc", 0.5367, 0.3537, 0.7547], ["La", 0.8339, 0.2147, 0.112], ["La", 0.7925, 0.1927, 0.6536], ["Sc", 0.4183, 0.8413, 0.4415], ["La", 0.2591, 0.2894, 0.7956], ["O", 0.5571, 0.8887, 0.5325], ["N", 0.9019, 0.6003, 0.1776], ["La", 0.5423, 0.0984, 0.5427], ["O", 0.3224, 0.9411, 0.812], ["O", 0.4744, 0.4967, 0.447], ["O", 0.6542, 0.6306, 0.1502], ["O", 0.5752, 0.8231, 0.814], ["O", 0.789, 0.8542, 0.5349], ["Sc", 0.2945, 0.5602, 0.0346], ["Sc", 0.0506, 0.4008, 0.5943], ["Sc", 0.777, 0.2767, 0.3949], ["N", 0.1012, 0.583, 0.0173], ["N", 0.99, 0.3098, 0.012], ["O", 0.6766, 0.0265, 0.7205], ["O", 0.9973, 0.8011, 0.1011], ["N", 0.3392, 0.0785, 0.5194], ["La", 0.8837, 0.9773, 0.4056], ["Sc", 0.1727, 0.6387, 0.5553], ["La", 0.2166, 0.2978, 0.0824], ["Sc", 0.665, 0.8542, 0.6646], ["O", 0.5214, 0.524, 0.7136], ["N", 0.1066, 0.4277, 0.2468], ["O", 0.0785, 0.9571, 0.3146], ["O", 0.7594, 0.8049, 0.9921], ["N", 0.7502, 0.8753, 0.2781], ["N", 0.2699, 0.8044, 0.5372], ["O", 0.0466, 0.7093, 0.81], ["O", 0.2697, 0.9358, 0.0926], ["O", 0.8538, 0.3747, 0.2538], ["La", 0.6896, 0.5154, 0.5857], ["La", 0.9276, 0.5474, 0.3781], ["La", 0.6015, 0.015, 0.2229], ["Sc", 0.1331, 0.8383, 0.4199], ["N", 0.0698, 0.4103, 0.7612], ["O", 0.6355, 0.3094, 0.5012], ["O", 0.3333, 0.3008, 0.3621], ["O", 0.9277, 0.1965, 0.7793], ["N", 0.1962, 0.141, 0.9299], ["O", 0.3656, 0.4406, 0.1422], ["La", 0.5252, 0.3067, 0.0655], ["La", 0.3842, 0.7589, 0.7913], ["O", 0.7099, 0.357, 0.7393], ["La", 0.8854, 0.4002, 0.8554], ["Sc", 0.1494, 0.5469, 0.8304], ["Sc", 0.002, 0.4618, 0.112], ["Sc", 0.6763, 0.784, 0.4118], ["O", 0.5282, 0.1569, 0.3459], ["O", 0.4741, 0.2664, 0.8805], ["O", 0.2637, 0.6666, 0.1798], ["O", 0.126, 0.2468, 0.5451]]}, "structure_after_r2scan": {"lattice_angstrom": [[11.403, -0.233, -0.081], [-0.233, 11.666, -0.235], [-0.081, -0.235, 11.951]], "sites_fractional": [["O", 0.4146, 0.6681, 0.9404], ["La", 0.3219, 0.095, 0.2969], ["La", 0.0643, 0.2488, 0.3651], ["La", 0.2629, 0.5039, 0.3053], ["O", 0.6723, 0.1136, 0.1029], ["O", 0.0153, 0.6097, 0.5597], ["O", 0.7243, 0.112, 0.4762], ["La", 0.1158, 0.9715, 0.0753], ["O", 0.3474, 0.1332, 0.0952], ["Sc", 0.4953, 0.3373, 0.3519], ["N", 0.124, 0.6746, 0.3465], ["Sc", 0.7223, 0.4773, 0.1504], ["La", 0.7165, 0.9609, 0.9707], ["O", 0.8258, 0.5816, 0.8683], ["O", 0.259, 0.6409, 0.713], ["N", 0.6824, 0.687, 0.6763], ["O", 0.4469, 0.941, 0.3197], ["Sc", 0.5667, 0.5903, 0.316], ["N", 0.9186, 0.3613, 0.4769], ["O", 0.9134, 0.0463, 0.0172], ["O", 0.8749, 0.1528, 0.3155], ["La", 0.2195, 0.0286, 0.6007], ["O", 0.2072, 0.4816, 0.5074], ["Sc", 0.373, 0.5129, 0.7596], ["Sc", 0.9906, 0.1476, 0.9088], ["Sc", 0.133, 0.7046, 0.171], ["La", 0.4166, 0.8151, 0.1258], ["N", 0.5403, 0.7332, 0.4135], ["N", 0.7228, 0.5837, 0.4103], ["Sc", 0.2993, 0.3203, 0.5283], ["O", 0.5668, 0.418, 0.2281], ["O", 0.1019, 0.9901, 0.4301], ["Sc", 0.9373, 0.6878, 0.9883], ["N", 0.2639, 0.4576, 0.8715], ["Sc", 0.3347, 0.0789, 0.9206], ["La", 0.8948, 0.6832, 0.6997], ["Sc", 0.7544, 0.7507, 0.1677], ["O", 0.712, 0.3612, 0.0222], ["N", 0.3933, 0.3489, 0.6761], ["La", 0.6325, 0.6557, 0.8899], ["O", 0.1216, 0.1332, 0.2054], ["O", 0.6175, 0.8732, 0.1297], ["Sc", 0.5239, 0.3187, 0.7938], ["La", 0.8507, 0.2185, 0.1316], ["La", 0.8079, 0.1212, 0.6618], ["Sc", 0.4452, 0.8579, 0.469], ["La", 0.1719, 0.2983, 0.7825], ["O", 0.5502, 0.9394, 0.5884], ["N", 0.8789, 0.5864, 0.1406], ["La", 0.5364, 0.1451, 0.5704], ["O", 0.3345, 0.0054, 0.7595], ["O", 0.4573, 0.4935, 0.4228], ["O", 0.6252, 0.6303, 0.1558], ["O", 0.5713, 0.8439, 0.8408], ["O", 0.8144, 0.8752, 0.575], ["Sc", 0.3082, 0.5482, 0.0231], ["Sc", 0.044, 0.432, 0.5857], ["Sc", 0.7764, 0.2798, 0.4036], ["N", 0.116, 0.5858, 0.0241], ["N", 0.98, 0.3075, 0.9912], ["O", 0.7599, 0.9906, 0.783], ["O", 0.0171, 0.8053, 0.0988], ["N", 0.3499, 0.1363, 0.5047], ["La", 0.8939, 0.9764, 0.4198], ["Sc", 0.1881, 0.6538, 0.5458], ["La", 0.196, 0.2762, 0.0873], ["Sc", 0.6634, 0.8642, 0.691], ["O", 0.5487, 0.4888, 0.8018], ["N", 0.0809, 0.4017, 0.2387], ["O", 0.2247, 0.8725, 0.2138], ["O", 0.7864, 0.7784, 0.9991], ["N", 0.7832, 0.8478, 0.3193], ["N", 0.2693, 0.8265, 0.5248], ["O", 0.027, 0.7246, 0.8412], ["O", 0.3163, 0.9106, 0.9769], ["O", 0.801, 0.3702, 0.2587], ["La", 0.6064, 0.5144, 0.5684], ["La", 0.9249, 0.5432, 0.3591], ["La", 0.6363, 0.0125, 0.2746], ["Sc", 0.1776, 0.8419, 0.3768], ["N", 0.0246, 0.4578, 0.7548], ["O", 0.6142, 0.3218, 0.4757], ["O", 0.3054, 0.3038, 0.3501], ["O", 0.9545, 0.2058, 0.7595], ["N", 0.1654, 0.1341, 0.9177], ["O", 0.3412, 0.4137, 0.1166], ["La", 0.5246, 0.2573, 0.0891], ["La", 0.3658, 0.8177, 0.8064], ["O", 0.6702, 0.2572, 0.724], ["La", 0.8477, 0.3865, 0.8499], ["Sc", 0.1293, 0.5798, 0.8389], ["Sc", 0.0055, 0.4665, 0.0967], ["Sc", 0.712, 0.756, 0.4572], ["O", 0.5152, 0.1779, 0.2814], ["O", 0.4581, 0.2109, 0.9023], ["O", 0.3107, 0.6522, 0.1697], ["O", 0.1413, 0.2689, 0.5804]]}, "run_times": ["r²SCAN and HSE06 on the channel's crystal in our DFT code (4 atoms): 11 s on 16 vCPUs (Intel Xeon).", "melt, quench and vibrations of the glass with PET-MAD, 6 runs (97 atoms): 1,672 to 2,139 s each on 4 vCPUs (AMD EPYC).", "r²SCAN relaxation of the glass in our DFT code, 6 runs (97 atoms): 268 to 889 s each on 16 vCPUs (AMD EPYC).", "levels of the glass in our DFT code, once with HSE06 and twice with dielectric-dependent PBE0, 6 runs (97 atoms): 283 to 752 s each on 16 vCPUs (AMD EPYC).", "melt and quench of the insulator on the channel with PET-MAD, 10 runs (282 atoms): 1,044 to 1,842 s each on 16 vCPUs (AMD EPYC, Intel Xeon).", "r²SCAN relaxation of the stack in our DFT code, 10 runs (372 atoms): 539 to 1,372 s each on 16 vCPUs (AMD EPYC, Intel Xeon)."]}